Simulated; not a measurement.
{"formula": "AgAu2F8", "space_group": "C2", "property": "magnetic ground state among collinear orders", "method": {"name": "r²SCAN", "program": "dft", "known_error": "On insulators without a U in our tests, it told rightly whether a magnet has a net moment or is an antiferromagnet in 124 of 135, missed measured ordered moments by 0.4 μB on average, and gave an order to 9 of 22 that really have none. Its competing phases and elements may have used any of our builds. Put on one zero, their energies agreed within 0.13 meV per atom in nine of ten, but about one magnetic run in fifty ended in another state."}, "notes": ["The moments are spins alone, and a site's is that within a sphere whose radius is about 0.4 of its atom's shortest bond.", "A label such as Au1 counts that element's sites, in the structure's order.", "The values with spin–orbit coupling rest on a further run, with no atom moved and the spins started along c. All the others leave it out.", "The ground state's two gaps alone don't show whether spin–orbit coupling has inverted the bands."], "caution": "Some of these results are doubtful; see the notes after them.", "structure": {"cell": {"a": 12.075, "b": 5.43, "c": 11.498, "beta": 119.44}, "sites": [["Ag", "4c", 0.0005, 0, 0.2375], ["Au", "4c", 0.2493, 0.9957, 0.6237], ["Au", "4c", 0.2493, 0.9992, 0.1254], ["F", "4c", 0.1194, 0.6991, 0.2361], ["F", "4c", 0.1201, 0.3001, 0.8821], ["F", "4c", 0.1207, 0.1901, 0.1358], ["F", "4c", 0.1209, 0.808, 0.4794], ["F", "4c", 0.1207, 0.8125, 0.9764], ["F", "4c", 0.1224, 0.6985, 0.7342], ["F", "4c", 0.1225, 0.2892, 0.3845], ["F", "4c", 0.1243, 0.1858, 0.6411]], "relaxed_in": "r²SCAN", "starting_structure": "a calculated one from the Alexandria database"}, "values": {"magnetic_order": "ferromagnetic", "kind_of_order_is_decided_in_this_method": false, "net_moment_μB_per_formula_unit": 1.0, "magnetisation_T": 0.071, "site_moments_μB": {"Ag": 0.5, "Au1": 0.05, "Au2": 0.04, "F1": 0.1, "F6": 0.03, "F5": 0.04, "F2": 0.09, "F7": 0.07}, "with_spin_orbit": {"sizes_of_spin_moments_μB": {"Ag": 0.47}, "net_spin_moment_μB_per_formula_unit": 0.93}, "without_it_on_the_same_k_points": {"sizes_of_spin_moments_μB": {"Ag": 0.5}, "net_spin_moment_μB_per_formula_unit": 1.0}, "list_of_orders_from_another_structure_or_filling": [{"order": "parallel spins", "energy_meV_per_magnetic_atom": 0}, {"order": "spins opposed in 1/4 of the Ag–Ag pairs at 5.59 Å and 1/4 at 6.55 Å", "energy_meV_per_magnetic_atom": 9.6}, {"order": "spins opposed in all of the Ag–Ag pairs at 5.59 Å and half at 6.55 Å", "energy_meV_per_magnetic_atom": 28}, {"order": "spins opposed in none of the Ag–Ag pairs at 5.59 Å and all at 6.55 Å", "energy_meV_per_magnetic_atom": 32}]}, "ground_state": {"method": "r²SCAN", "program": "dft", "energy_above_hull_meV_per_atom": 36}, "notes_on_the_results": {"notes": ["By their coarse meshes of k-points, the list's energies can be several meV off.", "The runs in the list of orders had another structure, spin state or filling of the orbitals than the ground state, so their energies don't measure the coupling of its spins.", "The crystal's relaxation began in space group I422 with 11 atoms in the primitive cell, and didn't keep that symmetry.", "The crystal lies 36 meV per atom above another structure of this formula, a measured one (COD 1509209) in space group P2_1/c.", "The magnetic order is undecided, since the lowest states are too close to rank with confidence. One of them has opposed spins and no net moment, and the values are for another.", "This is the lowest state found from 13 collinear starts. The list's distances and energies, per Ag, are from rougher runs with fewer k-points, on the structure to which parallel spins first relaxed. With the two compared states relaxed and with the full k-points, the best other state lies 0.6 meV per Ag higher. The list leaves out further states, from +43 up.", "Parallel spins gain 94 meV per Ag on leaving the crystal's symmetry, under which the electrons share a degenerate level's orbitals equally. That comes from filling some of those orbitals rather than others, together with the distortion, and mostly from the filling if the atoms hardly move.", "Without a U, the gap in r²SCAN of a compound with moments on an open d shell can be several times too narrow."]}}